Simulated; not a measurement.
{"formula": "Ba6RhAg3", "space_group": "P2_1/c", "property": "electric field gradients and quadrupole couplings", "method": {"name": "r²SCAN", "program": "dft", "known_error": "In our tests on 74 crystals, none a known magnet or with a U, 83 quadrupole couplings lay typically 10% from the measured ones, but small ones can be far off, and in four salts with nearly degenerate d orbitals Fe's Mössbauer splittings were mostly 1.6 to 3 times too large."}, "notes": ["The gradients are for atoms at rest. Vzz is the tensor's principal value of largest size. A coupling is the size of eQVzz/h, for the isotope's tabulated quadrupole moment Q (Stone, IAEA, INDC(NDS)-0833, 2021). A site's number counts its element's sites in the structure's order.", "The gradients are those of the magnetic state, whose order, uneven filling of the orbitals or slight distortion can give a site a gradient or an asymmetry that the structure's symmetry forbids. Where it makes a site's atoms differ, the largest is given. An NQR line leaves out the hyperfine field of that order, which would split it."], "caution": "Some of these results are doubtful; see the notes after them.", "structure": {"cell": {"a": 8.014, "b": 8.856, "c": 13.939, "beta": 122.34}, "sites": [["Ba", "4e", 0.0947, 0.0454, 0.2391], ["Ba", "4e", 0.2299, 0.6976, 0.0708], ["Ba", "4e", 0.3735, 0.1688, 0.0619], ["Rh", "2a", 0, 0, 0], ["Ag", "2d", 0.5, 0, 0.5], ["Ag", "4e", 0.3081, 0.1094, 0.7592]], "relaxed_in": "r²SCAN", "starting_structure": "a calculated one from the Alexandria database"}, "values": {"sites": {"Ba1": {"Vzz_1e21_V_per_m2": 3.54, "asymmetry": 0.64, "Vzz_axis": "at 66° to its shortest bond (to Rh)", "isotope": "137Ba", "quadrupole_coupling_size_MHz": 20.2, "highest_NQR_line_MHz": 10.8}, "Ba2": {"Vzz_1e21_V_per_m2": -5.32, "asymmetry": 0.63, "Vzz_axis": "towards a neighbouring Rh", "isotope": "137Ba", "quadrupole_coupling_size_MHz": 30.4, "highest_NQR_line_MHz": 16.2}, "Ba3": {"Vzz_1e21_V_per_m2": -4.73, "asymmetry": 0.37, "Vzz_axis": "at 29° to its shortest bond (to Rh)", "isotope": "137Ba", "quadrupole_coupling_size_MHz": 27.0, "highest_NQR_line_MHz": 13.8}, "Rh": {"Vzz_1e21_V_per_m2": -1.02, "asymmetry": 0.7}, "Ag1": {"Vzz_1e21_V_per_m2": -1.84, "asymmetry": 0.86}, "Ag2": {"Vzz_1e21_V_per_m2": -3.13, "asymmetry": 0.94}}}, "ground_state": {"method": "r²SCAN", "program": "dft", "energy_above_hull_meV_per_atom": 42, "magnetic_order": "ferromagnetic", "kind_of_order_is_decided_in_this_method": false}, "notes_on_the_results": {"notes": ["At Ba1, a coarser mesh of k-points changes the gradient by 9%.", "At Ba3, a coarser mesh of k-points changes the gradient by 6%.", "At Rh, Ag1 and Ag2, a coarser mesh of k-points may change the gradient by up to a quarter, or by 0.04 × 10²¹ V/m² where it is small.", "Where the asymmetry is near 1, Vzz's sign and axis say little.", "The remaining notes are on the crystal's structure and ground state.", "The magnetic order is undecided, since no order with opposed spins was tried. DFT often gives a metal weak moments that the real one lacks, so this one's may not be real."]}, "run_times": {"this_property": ["r²SCAN single point with electric field gradients, 2 runs (20 atoms, spin-polarised): 4.8 min (120 k-points) and 12 min (240 k-points) on 16 vCPUs (Intel Xeon)."]}}